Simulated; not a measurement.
{"material": "amorphous W₄₅B₃₂Ta₂₃", "nominal_atomic_percent": {"B": 32.0, "Ta": 23.0, "W": 45.0}, "how_its_cells_were_made": "The learned potential PET-MAD-S 1.6 cooled 6 melts of about 100 atoms (starting temperature 4500 K) at 120 K/ps, with its pressure corrected to DFT's, to 45% of their starting temperature, and then to 300 K in a few ps. VASP, in r²SCAN at one k-point, without spin, then relaxed each glass's atoms and volume at 0 K. So fast a quench leaves more disorder than a real glass has, and the composition may really crystallise or unmix.", "cell": "Number 6 of 6. One cell's values scatter about the glass's.", "atoms_in_the_cell": {"B": 33, "Ta": 23, "W": 46}, "structure": {"method": "A learned potential's quench, relaxed in r²SCAN by VASP.", "cubic_cell_side_angstrom": 11.101, "positions_angstrom": {"B": [[3.11, 3.14, 7.31], [6.65, 3.68, 9.3], [0.36, 5.2, 5.93], [9.01, 2.36, 0.41], [5.97, 8.88, 5.65], [9.17, 10.47, 5.86], [5.37, 8.8, 2.0], [0.3, 2.39, 6.36], [8.3, 6.5, 7.24], [1.85, 10.98, 7.98], [1.66, 2.63, 1.08], [9.51, 4.83, 2.91], [11.0, 1.49, 4.98], [0.13, 0.11, 8.85], [1.95, 6.72, 10.67], [5.19, 10.66, 8.85], [3.42, 2.54, 4.01], [0.95, 10.4, 1.47], [8.08, 7.38, 4.11], [8.95, 5.81, 8.69], [8.13, 5.16, 1.74], [1.35, 5.93, 1.09], [2.69, 8.54, 10.67], [0.17, 3.87, 9.74], [9.69, 7.98, 0.23], [0.89, 2.49, 10.69], [7.03, 0.77, 3.23], [2.99, 10.25, 4.29], [5.85, 7.05, 11.07], [5.93, 4.29, 5.31], [2.11, 7.46, 7.7], [10.27, 9.09, 7.07], [5.17, 0.66, 10.21]], "Ta": [[8.82, 8.19, 9.08], [2.84, 4.19, 2.26], [5.54, 4.71, 0.63], [1.83, 0.05, 10.55], [9.98, 9.59, 2.19], [0.69, 8.95, 8.98], [7.56, 4.17, 7.06], [9.96, 3.54, 4.82], [4.4, 10.44, 6.43], [7.18, 9.37, 3.5], [8.39, 2.86, 2.41], [10.81, 6.94, 7.33], [2.34, 1.13, 5.68], [1.29, 2.28, 8.36], [3.95, 6.72, 9.51], [3.66, 6.92, 1.3], [6.58, 1.46, 8.11], [3.18, 9.63, 1.82], [1.77, 9.17, 6.07], [0.56, 5.69, 3.49], [10.78, 4.08, 1.03], [6.5, 6.03, 8.84], [4.44, 5.01, 6.82]], "W": [[7.16, 2.38, 4.85], [8.13, 6.33, 11.03], [6.42, 6.84, 2.41], [4.33, 8.34, 4.1], [3.78, 2.18, 0.09], [9.26, 0.6, 3.98], [2.77, 1.08, 2.33], [8.64, 4.02, 10.06], [1.91, 5.18, 8.1], [3.72, 1.16, 8.43], [3.33, 9.35, 8.62], [5.34, 2.68, 2.65], [10.02, 10.21, 10.68], [2.18, 6.57, 5.48], [4.49, 5.55, 3.97], [8.23, 0.35, 1.26], [6.27, 8.95, 8.0], [7.18, 10.66, 10.01], [6.5, 6.62, 5.62], [0.82, 10.87, 3.76], [10.84, 6.11, 10.12], [1.41, 8.35, 3.32], [0.05, 11.09, 6.57], [6.7, 2.21, 11.05], [10.33, 8.65, 4.74], [2.11, 3.9, 5.4], [0.81, 8.2, 0.71], [7.41, 4.89, 3.85], [8.99, 10.71, 8.13], [9.38, 6.96, 2.38], [9.18, 1.74, 6.6], [4.87, 0.5, 4.01], [10.35, 4.12, 7.66], [9.4, 6.04, 5.24], [7.05, 11.01, 5.76], [4.82, 2.44, 6.01], [2.29, 4.49, 10.68], [4.23, 7.59, 6.76], [8.22, 8.51, 6.23], [4.48, 3.66, 9.09], [0.91, 2.57, 3.34], [4.9, 9.19, 10.77], [10.05, 1.79, 9.75], [7.51, 8.79, 0.67], [5.58, 0.04, 1.42], [10.88, 1.21, 1.3]]}}, "density": {"method": "The volume that VASP's r²SCAN gave after the learned potential's quench.", "known_error": "Against 31 measured amorphous metals it was 3% high on average, and its root-mean-square error in a change was 9%.", "g_per_cm3": 15.8}, "resistivity": {"method": "Calculated by the Kubo–Greenwood formula, in r²SCAN without spin, by our plane-wave PAW DFT code, at 500 eV on a shifted 3×3×3 mesh. The formula's delta function is broadened to a half-width of 0.1 eV at 1/e of its height. The conductivity is averaged over the axes. The structure is VASP's relaxed one, with no thermal motion, so the temperature enters only by the Fermi function. Spin–orbit coupling, localisation beyond the cell, and a real sample's impurities, voids and surfaces are left out.", "known_error": "It narrowly missed our bar on 93 measured amorphous metals with under 40% of Mn, Fe and Co. It was about 10% low on average, and the root-mean-square error of the logarithm was 26% (32% among films), against 53% for one constant. By a split made afterwards, the 71 that are based on transition metals give 21% against 28%, with 83% of clearly different pairs in the right order, where our bar is 85%. All ten that measure over 300 µΩ cm came out at 0.4 to 0.7 of that. Only one of the 93 held nitrogen, and none was a boride or phosphide of an early transition metal.", "at_300_k_microohm_cm": 168.0, "at_other_broadenings_microohm_cm": {"0.05 eV": 183.0, "0.2 eV": 167.0, "0.4 eV": 166.0}, "notes_on_the_results": {"cautions": ["Among the checked alloys that were calculated at 100 to 200 µΩ cm, one constant did as well as this method (22%), so a small difference from another such alloy may not be real."]}}, "density_of_states": {"method": "Our sums over the same levels, in r²SCAN without spin, by our plane-wave PAW DFT code, each broadened by exp(−x²/s²) with s = 0.15 eV, and counting both spins.", "known_error": "It wasn't checked against measurements. A measured Sommerfeld coefficient is larger than the bare one, by the electrons' coupling to vibrations and spins.", "at_the_fermi_level_per_ev_and_atom": 0.46}, "run_times": ["r²SCAN ground state and Kubo–Greenwood sums in our DFT code (102 atoms): 164 s on 16 vCPUs (AMD EPYC)."]}